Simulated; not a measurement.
{"material": "amorphous Ge₄₀In₁₄Se₄₆", "family": "selector and phase-change alloys", "design": {"base": "Se", "second": "Ge", "second_percent": 40, "third": "In", "third_percent": 14, "fourth": null, "fourth_percent": 0}, "nominal_atomic_percent": {"Ge": 40.0, "In": 14.0, "Se": 46.0}, "method": "One cell of this glass, which learned potentials quenched from the melt and DFT then relaxed. One cell's values scatter about the glass's. The melts were cooled under a load, which was chosen to bring six trial glasses near their measured densities. So fast a quench leaves more disorder than a real glass has, and the composition may really crystallise or unmix. VASP then calculated the cells in r²SCAN+rVV10 at one k-point, without spin. A cell counts as relaxed if no force is over 0.15 eV/Å. A learned potential proposes how the ions follow a strain or a field, and directions in which it slides are pinned. That can leave one cell's modulus a fifth too high. The moduli are Voigt's averages, an upper bound. Neighbours are counted within 0.4 Å of the sum of their covalent radii but not across four-membered rings, and their means are over the atoms. The mean bond length averages each kind of bond's median. The formation energy is from the elements' crystals and molecules, whose runs had their own cutoff and k-meshes, with no correction. The electrons' responses are plain r²SCAN's. The spectrum is of independent electrons on a finer mesh, with the empty bands raised by HSE06's shift. Tauc's line is fitted where α is 100,000 to 400,000 per cm. The index is at 1550 nm, from that spectrum alone. The index leaves out the defects' absorption, below the Tauc gap or under 0.25 eV in r²SCAN. A nearly gapless cell's index can be a fifth from the others'.", "check_against_measurements": {"summary": "Against measurements on chalcogenide films and glasses, this method's mean error, and its root-mean-square error in a change, were: density 3% low and 4% (32 cases, and 1 with no value); Young's modulus 14% low and 20% (32 cases); index 7% high and 11% (18 cases); dielectric constant κ 4% high and 24% (8 cases, and 2 with no value); Tauc gap 22% low and 29% (27 cases). Over amorphous materials of all sorts, they were 1% high and 2% for 50 bond lengths, and 1% high and 13% for 53 coordination numbers. Between like materials the Tauc gap did no better than predicting no change. There were too few cases to judge dielectric constant κ. No formation energy or thermal conductivity was compared.", "properties": {"density": {"bar": "met", "least_change_taken_as_resolved": "10%"}, "Young's modulus": {"bar": "missed, with an error in a change of 20%, against a bar of 13% and 44% for predicting no change", "least_change_taken_as_resolved": "22%"}, "refractive index": {"bar": "missed, with an error in a change of 11%, against a bar of 3.5% and 22% for predicting no change", "least_change_taken_as_resolved": "13%"}, "mean bond length": {"bar": "missed, with an error in a change of 2.7% among films, against a bar of 2% and 22% for predicting no change", "least_change_taken_as_resolved": "4%"}, "mean coordination number": {"bar": "missed, with an error in a change of 13% (15% among films), against a bar of 10% and 69% for predicting no change", "least_change_taken_as_resolved": "17%"}}, "failed": {"Tauc gap, between like materials": "an error in a change of 29%, against a bar of 9% and 24% for predicting no change"}}, "atoms_in_the_cell": {"Ge": 40, "In": 14, "Se": 46}, "density_g_per_cm3": 5.113, "youngs_modulus_gpa": 31.257, "mean_coordination": 3.1, "mean_bond_length_angstrom": 2.565, "formation_energy_ev_per_atom": -0.201, "bulk_modulus_gpa": 26.584, "shear_modulus_gpa": 11.985, "failures": [], "structure_from_the_learned_potential": {"cubic_cell_side_angstrom": 13.78, "positions_angstrom": {"Ge": [[9.128, 5.963, 8.752], [2.002, 7.13, 3.195], [11.989, 11.132, 8.225], [4.986, 4.105, 3.297], [1.249, 5.007, 6.005], [11.502, 5.411, 9.315], [9.535, 0.456, 0.764], [9.396, 1.559, 5.543], [13.552, 5.925, 12.425], [3.44, 13.472, 3.627], [11.864, 2.059, 12.009], [0.767, 2.971, 10.282], [1.002, 13.044, 6.572], [11.01, 12.218, 6.216], [2.786, 3.032, 6.507], [1.702, 9.624, 9.032], [8.177, 11.086, 2.08], [11.745, 4.549, 11.58], [8.456, 5.052, 6.491], [5.847, 13.274, 1.245], [6.277, 1.782, 6.813], [0.426, 8.157, 11.416], [4.11, 4.834, 1.037], [7.49, 2.924, 0.253], [9.162, 8.356, 9.303], [3.236, 10.779, 12.319], [13.394, 12.08, 11.959], [8.246, 11.233, 9.868], [3.411, 2.166, 4.098], [8.253, 5.109, 10.905], [11.461, 9.184, 9.681], [4.975, 12.464, 11.743], [13.232, 9.748, 3.048], [10.954, 4.95, 6.034], [0.242, 0.415, 2.236], [7.717, 2.797, 11.56], [6.286, 5.148, 13.765], [7.525, 5.777, 3.56], [2.599, 10.578, 1.044], [11.115, 11.203, 3.881]], "In": [[4.126, 7.682, 6.338], [5.296, 9.247, 9.548], [13.282, 6.239, 3.631], [2.003, 3.625, 0.076], [4.29, 1.219, 11.831], [4.283, 5.024, 9.391], [12.247, 1.34, 3.992], [5.053, 8.486, 2.68], [9.715, 4.47, 1.481], [4.05, 13.241, 7.442], [9.947, 12.914, 10.98], [9.836, 7.39, 3.684], [7.233, 12.97, 3.821], [9.655, 9.433, 0.147]], "Se": [[5.067, 3.919, 6.714], [1.697, 1.55, 12.235], [9.03, 9.946, 4.183], [12.502, 0.379, 6.539], [10.737, 12.401, 13.361], [11.31, 2.187, 0.65], [5.963, 11.976, 9.554], [0.147, 10.812, 0.913], [1.817, 11.717, 10.522], [9.704, 1.704, 10.669], [7.192, 1.791, 4.362], [5.874, 2.372, 10.122], [8.474, 2.801, 7.554], [3.322, 5.554, 4.478], [12.2, 9.724, 11.907], [1.207, 12.632, 4.064], [4.883, 12.012, 4.775], [1.473, 2.54, 2.752], [11.701, 4.039, 3.917], [13.675, 4.984, 0.839], [5.268, 1.929, 0.513], [13.003, 7.408, 9.201], [3.215, 7.156, 1.097], [7.194, 6.932, 1.308], [7.019, 12.692, 12.94], [3.676, 10.135, 7.61], [11.714, 7.228, 5.715], [2.865, 9.099, 4.255], [7.89, 9.223, 11.195], [3.272, 13.068, 1.187], [11.838, 7.921, 1.939], [12.499, 4.02, 7.658], [8.838, 13.152, 6.592], [1.795, 5.087, 11.285], [8.52, 10.08, 7.768], [10.274, 13.387, 3.073], [0.243, 10.634, 7.058], [6.415, 7.752, 4.752], [9.916, 5.878, 12.501], [5.993, 7.14, 8.255], [6.252, 6.191, 11.594], [2.146, 6.514, 7.688], [5.974, 10.35, 1.227], [12.356, 12.967, 9.768], [2.444, 1.934, 8.66], [3.829, 8.618, 11.559]]}}, "structure_relaxed_by_dft": {"cubic_cell_side_angstrom": 13.83, "positions_angstrom": {"Ge": [[9.124, 6.016, 8.881], [2.052, 7.209, 3.169], [12.052, 11.117, 8.275], [4.979, 3.96, 3.414], [1.331, 5.028, 5.861], [11.507, 5.477, 9.428], [9.493, 0.338, 0.891], [9.45, 1.624, 5.593], [13.537, 6.178, 12.688], [3.314, 13.431, 3.583], [11.915, 2.228, 12.202], [0.673, 3.126, 10.308], [0.986, 12.914, 6.435], [11.046, 12.202, 6.272], [2.72, 2.956, 6.482], [1.839, 9.511, 9.219], [8.176, 11.239, 2.073], [11.746, 4.74, 11.773], [8.468, 5.212, 6.536], [5.894, 13.534, 1.224], [6.329, 1.753, 6.805], [0.502, 8.621, 12.39], [4.097, 4.798, 1.15], [7.474, 2.897, 0.298], [9.253, 8.404, 9.418], [3.391, 10.874, 12.262], [13.497, 12.163, 11.985], [8.341, 11.362, 9.883], [3.279, 2.059, 4.074], [8.24, 5.201, 11.054], [11.59, 9.123, 9.7], [5.073, 12.597, 11.668], [13.269, 9.399, 2.846], [11.008, 5.062, 6.099], [0.073, 0.394, 2.148], [7.789, 2.853, 11.646], [6.276, 5.142, 0.054], [7.78, 5.747, 3.631], [3.032, 10.573, 0.977], [11.253, 11.164, 3.929]], "In": [[4.193, 7.726, 6.353], [5.482, 9.344, 9.43], [13.39, 6.119, 3.463], [2.03, 3.757, 13.778], [4.274, 1.286, 11.683], [4.165, 5.006, 9.469], [12.265, 1.322, 4.022], [5.247, 8.419, 2.673], [9.684, 4.527, 1.634], [3.938, 13.297, 7.38], [10.006, 13.064, 11.107], [9.895, 7.464, 3.702], [7.303, 12.968, 3.995], [9.626, 9.574, 0.12]], "Se": [[5.002, 3.824, 6.74], [1.685, 1.64, 12.145], [9.075, 10.006, 4.173], [12.61, 0.282, 6.534], [10.796, 12.459, 13.495], [11.154, 2.217, 0.739], [6.068, 12.095, 9.473], [0.408, 10.177, 0.668], [1.825, 11.766, 10.552], [9.834, 1.828, 10.73], [7.271, 1.819, 4.326], [6.036, 2.37, 10.11], [8.485, 2.916, 7.555], [3.384, 5.605, 4.46], [12.161, 9.86, 11.913], [1.055, 12.533, 3.848], [4.809, 12.056, 4.772], [1.41, 2.476, 2.646], [11.707, 4.024, 4.003], [13.603, 4.841, 0.898], [5.18, 1.965, 0.336], [13.072, 7.345, 9.314], [3.3, 7.164, 1.084], [7.309, 6.898, 1.37], [7.058, 12.824, 12.96], [3.675, 10.188, 7.62], [11.884, 7.29, 5.593], [2.957, 9.166, 4.171], [7.939, 9.352, 11.233], [3.294, 13.126, 1.136], [11.718, 7.82, 1.724], [12.436, 4.023, 7.77], [8.881, 13.231, 6.655], [1.662, 5.315, 11.436], [8.568, 10.089, 7.826], [10.305, 13.337, 3.163], [0.271, 10.582, 7.158], [6.458, 7.756, 4.863], [9.855, 5.972, 12.715], [5.963, 7.069, 8.339], [6.195, 6.223, 11.748], [2.107, 6.599, 7.55], [5.999, 10.366, 1.198], [12.383, 12.988, 9.817], [2.247, 1.924, 8.644], [3.832, 8.727, 11.357]]}}, "run_times": ["melt and quench on a learned NEP in LAMMPS, and an anneal on PET-MAD-S 1.6, 6 runs (100 atoms): 1,072 to 1,715 s each on 4 vCPUs (AMD EPYC).", "r²SCAN+rVV10 relaxation in VASP, 6 runs (100 atoms): 756 to 1,728 s each on 16 vCPUs (AMD EPYC, Intel Xeon).", "r²SCAN response to a field in VASP, 3 runs (100 atoms): 1,673 to 4,212 s each on 16 vCPUs (AMD EPYC, Intel Xeon).", "r²SCAN+rVV10 force constants in VASP, 3 runs (100 atoms): 398 to 840 s each on 16 vCPUs (AMD EPYC, Intel Xeon).", "r²SCAN+rVV10 elastic constants in VASP, 6 runs (100 atoms): 603 to 758 s each on 16 vCPUs (AMD EPYC, Intel Xeon).", "HSE06 levels in VASP, 4 runs (100 atoms): 113 to 204 s each on 16 vCPUs (AMD EPYC, Intel Xeon).", "r²SCAN optical spectrum in VASP, 4 runs (100 atoms): 321 to 629 s each on 16 vCPUs (AMD EPYC, Intel Xeon).", "r²SCAN response to a field in VASP, with no result: 117 s on 16 vCPUs (AMD EPYC)."]}